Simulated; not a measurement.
{"molecule": "PH(NEtMe)2", "what": "The cross section and rate for the ionisation of bis(ethylmethylamino)phosphine by electrons, with its polarisability, in the gas", "formula": "C6H17N2P", "ligands": {"NEtMe": "ethylmethylamido"}, "about": "Each species is calculated as one molecule in vacuum, in its lowest form found. Molecules are chosen to fill series, and some have never been made.", "series": ["The ions of MH(NEtMe)2, in the gas", "The ions of PHX2, in the gas", "The ions of PH₃₋ₙ(NEtMe)ₙ, in the gas"], "method": {"structure": "The lowest form found of the neutral, a singlet, from starts that the learned potential OrbMol-v2 proposed. It was relaxed in ωB97X-D3(BJ), in PySCF.", "cross_section": "The binary-encounter-Bethe (BEB) model of Kim and Rudd (Phys. Rev. A 50, 3954), a formula with no fitted constant, on the binding and kinetic energies of Hartree–Fock orbitals from PySCF 2.15.1. Those are in def2-TZVP. The level with the largest share (93%) of the orbital that ωB97X-D3(BJ)'s ion lacks is moved to ωB97M-V's vertical ionisation energy, as is any that lies above that, and the others keep Hartree–Fock's energies, which are often too deep. The rates depend strongly on those levels, so they're rougher than the peak. It's the total over all the ions that a collision gives, but leaves out excitation followed by autoionisation. Orbitals of like energies are listed together. Atoms beyond Ne have that basis uncontracted, and SBKJC core potentials, after Huo and Kim (Chem. Phys. Lett. 319, 576). Ionisation from those cores is left out.", "on_G₀W₀'s_levels": "The same sum, on ωB97X-D3(BJ)'s orbitals in that basis, with their binding energies from PySCF's G₀W₀ (density-fitted, by analytic continuation), and with no level moved. Each estimates a band of the photoelectron spectrum, without spin–orbit coupling, though beyond about 20 eV a real band often breaks up into satellites. Levels that DFT puts deeper than 40 eV only keep DFT's energies, and are marked so. A level's make-up is Löwdin's, in the free atoms' orbitals.", "dipole_and_polarisability": "ωB97M-V without its VV10 term, in PySCF, with all electrons in x2c-TZVPPall and diffuse functions. The polarisability is the electronic part alone, from the dipole in small static fields."}, "checks_against_measurements": ["On 13 measured peak cross sections of main-group molecules (etchants, CO2 and halides of Si, Ga, Ge and Sn), BEB on Hartree–Fock's levels is off by a mean of 1.54 Å² (20.6%), and it misses the limits that were set beforehand (20% in values, 50% in their differences, and 85% of those with the right sign). Its mean signed error is -9.8%, and its largest is 3.71 Å². Its differences between related molecules are 38% off, and 10 of the 11 that are clearly not zero have the right sign. On those 13, BEB on G₀W₀'s levels is off by 22.7%, and misses the limits too. On 7 more (alcohols, oxides of nitrogen and C2H2), which are too few to judge, the two are off by 12.5% and 20.6%, or 16.1% and 19.5% with a rough value for SiMe4.", "The rates, and the cross sections away from the peak, aren't checked.", "On 240 measured photoelectron bands up to 20 eV, of 50 small closed-shell molecules with no metal (matched in order), G₀W₀ is off by a mean of 0.24 eV (1.6%) and at most 1.0 eV, which passes the limit of 3% that was set beforehand. On 58 measured first bands of closed shells, many with heavy atoms, G₀W₀ is off by a mean of 0.15 eV (1.3%) and at most 0.5 eV, which passes the limit of 3% that was set beforehand. Radicals' aren't checked.", "On 16 measured polarisabilities (of hydrides, halides, three metallocenes and OsO4), ωB97M-V is off by a mean of 0.31 Å³ (3.6%), which passes the limit of 6% that was set beforehand, as do its trends. It had no case like this one, so this counts as unchecked."], "vertical_ionisation_energy_eV": {"ωB97M-V": 7.98, "PBE0-D3(BJ)": 7.64, "r²SCAN-D4": 7.43, "B2GP-PLYP-D3(BJ)": 7.8, "CCSD(T)": 7.93}, "Hartree–Fock_orbitals_[binding_eV,kinetic_eV,electrons]": [[9.2, 43.2, 2, "moved to the ionisation energy"], [9.3, 26.9, 2], [10.4, 38.7, 2], [13.0, 30.8, 4], [13.4, 33.8, 4], [14.1, 30.9, 4], [14.8, 28.2, 6], [15.5, 30.9, 2], [16.2, 30.2, 4], [16.4, 26.2, 2], [17.3, 27.7, 4], [17.9, 29.2, 2], [20.1, 31.0, 2], [21.9, 36.6, 2], [23.2, 31.3, 2], [24.7, 37.3, 2], [25.4, 32.8, 2], [27.4, 36.6, 4], [32.5, 46.9, 2], [33.3, 43.2, 2], [305.8, 436.0, 12], [422.9, 601.8, 4]], "BEB_cross_section_Å²": {"8 eV": 0.00269, "10 eV": 0.49, "12 eV": 1.37, "15 eV": 3.21, "20 eV": 8.23, "30 eV": 16.0, "50 eV": 22.6, "70 eV": 24.1, "100 eV": 23.5, "200 eV": 18.6, "500 eV": 10.9, "1000 eV": 6.57}, "its_peak": {"eV": 74, "Å²": 24.1}, "BEB_rate_coefficient_for_Maxwellian_electrons_m³_per_s": {"kT = 2 eV": {"value": 7.5e-16, "with_the_methods'_highest_and_lowest_ionisation_energies": [7.5e-16, 9.2e-16]}, "kT = 3 eV": {"value": 5.2e-15, "with_the_methods'_highest_and_lowest_ionisation_energies": [5.2e-15, 5.8e-15]}, "kT = 5 eV": {"value": 3.1e-14, "with_the_methods'_highest_and_lowest_ionisation_energies": [3.1e-14, 3.3e-14]}, "kT = 10 eV": {"value": 1.6e-13, "with_the_methods'_highest_and_lowest_ionisation_energies": [1.6e-13, 1.7e-13]}}, "on_G₀W₀'s_levels": {"G₀W₀_levels_[binding_eV,kinetic_eV,electrons,make-up]": [[8.2, 46.4, 2, "75% N 2p"], [8.8, 30.1, 2, "46% P 3p, 22% N 2p"], [9.4, 35.5, 2, "46% N 2p"], [12.2, 31.3, 4, "45% C 2p, 42% H 1s"], [12.6, 34.3, 4, "44% C 2p, 32% H 1s"], [13.2, 31.5, 4, "60% C 2p, 30% H 1s"], [14.0, 28.9, 6, "57% C 2p, 34% H 1s"], [14.5, 31.0, 2, "52% C 2p, 25% H 1s"], [15.0, 30.7, 4, "54% C 2p, 22% H 1s"], [15.3, 26.3, 2, "52% C 2p, 28% H 1s"], [16.0, 28.4, 4, "49% C 2p, 22% H 1s"], [16.5, 29.7, 2, "44% C 2p, 26% N 2p"], [18.3, 32.9, 2, "32% C 2p, 30% H 1s"], [19.6, 37.5, 2, "30% H 1s, 25% C 2s"], [20.7, 32.1, 2, "26% C 2s, 25% H 1s"], [21.8, 38.4, 2, "37% C 2s, 30% H 1s"], [22.4, 32.6, 2, "32% C 2s, 25% H 1s"], [24.0, 37.6, 4, "53% C 2s, 26% H 1s"], [27.6, 47.6, 2, "44% N 2s, 26% C 2s"], [28.2, 43.3, 2, "44% N 2s, 21% C 2s"], [279.9, 435.5, 12, "99% C 1s", "DFT's"], [391.8, 601.4, 4, "100% N 1s", "DFT's"]], "BEB_cross_section_Å²": {"10 eV": 0.602, "12 eV": 1.6, "15 eV": 4.16, "20 eV": 10.1, "30 eV": 18.9, "50 eV": 25.8, "70 eV": 27.1, "100 eV": 26.2, "200 eV": 20.5, "500 eV": 11.9, "1000 eV": 7.17}, "its_peak": {"eV": 72, "Å²": 27.1}, "BEB_rate_coefficient_for_Maxwellian_electrons_m³_per_s": {"kT = 2 eV": 9.1e-16, "kT = 3 eV": 6.3e-15, "kT = 5 eV": 3.8e-14, "kT = 10 eV": 1.9e-13}, "agreement": "Its first level, at 8.18 eV, is 2% above ωB97M-V's vertical ionisation energy. Its peak is 12% above that on Hartree–Fock's levels, and its rate at kT = 3 eV is 23% above theirs."}, "in_ωB97M-V": {"dipole_moment_D": 1.83, "mean_polarisability_Å³": 17.8}, "atoms_in_ωB97X-D3(BJ)_Å": "P 0.000 0.000 0.000; H -1.076 0.660 -0.646; C 2.151 2.547 2.022; C 2.078 1.334 1.096; N 0.964 1.390 0.155; C 1.128 2.347 -0.923; H 2.986 2.439 2.732; H 1.216 2.648 2.595; H 2.312 3.482 1.463; H 3.037 1.224 0.551; H 1.954 0.422 1.702; H 1.977 2.092 -1.588; H 0.214 2.384 -1.533; H 1.304 3.362 -0.529; C 2.800 -1.783 -1.226; C 1.304 -2.082 -1.118; N 0.437 -0.932 -1.347; C 0.409 -0.437 -2.710; H 3.069 -1.413 -2.228; H 3.394 -2.691 -1.036; H 3.098 -1.019 -0.490; H 1.030 -2.875 -1.837; H 1.077 -2.471 -0.112; H 0.241 -1.273 -3.412; H 1.340 0.077 -3.015; H -0.421 0.276 -2.829", "run_times": ["ωB97X-D3(BJ) relaxations of a neutral species, with its vibrations, and its single points in four functionals and with spin–orbit coupling, and its ions at that structure, its Hartree–Fock orbitals and its dipole in small fields, in PySCF (26 atoms): 1,579 s on 8 vCPUs (AMD EPYC).", "ωB97X-D3(BJ) single points of a neutral and its cation, with the neutral's Hartree–Fock orbitals and G0W0 levels, in PySCF (26 atoms): 213 s on 8 vCPUs (Intel Xeon)."]}